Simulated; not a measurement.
{"formula": "Y8GeTe4S3", "space_group": "R-3m", "property": "orbital make-up of the electronic states", "method": {"name": "r²SCAN+rVV10, with Löwdin's projections of the states", "program": "our DFT code", "known_error": "In our tests on 61 crystals, our DFT code and VASP agreed within 0.05 eV on a centre and 1 point on a share nine times in ten, but another choice of orbitals often changes a share by 10 to 60% of itself, and typically moves a centre by 0.1 eV, or by 0.3 for an early metal's d and 0.7 for a metal's p."}, "notes": ["Our DFT code projects the states on free atoms' orbitals, made orthogonal by Löwdin's method, and our own script averages over energy, so counts and shares are approximate.", "A shell's centre is the mean energy of the middle 80% of its filled states, over all its element's atoms, and its marks are the means around their 10% and 90% points. Its count includes its share of the bonds, so a formally empty shell has one too.", "Energies are from the Fermi level, and states are counted down to −17 eV. A shell may have gaps between its marks, so its centre is a mean and needn't be a level. Weight in a distant band can pull a mark far out, and the centre too.", "Densities of states are of both spins, and are converged to about 5%, except beside narrow peaks and in dips. Those at the Fermi level are averaged over about 0.1 eV, so beside a steep edge they take in its tail.", "The rest of the states lies in shells that aren't named, such as most elements' outer s, or in no orbital, as between the atoms. Most metals' empty p shells aren't projected on, so their neighbours' counts and shares take in part of that weight.", "The d shell of Y is wide enough to take in part of the neighbours' states, so its weight in the filled states and at the Fermi level can be too high.", "These states are calculated without spin–orbit coupling, which would split Te 5p."], "structure": {"cell": {"a": 8.19, "c": 20.983}, "sites": [["Y", "6c", 0, 0, 0.265], ["Y", "18h", 0.1657, 0.8343, 0.5965], ["Ge", "3a", 0, 0, 0], ["Te", "3b", 0, 0, 0.5], ["Te", "9d", 0.5, 0, 0.5], ["S", "9e", 0.5, 0, 0]], "relaxed_in": "r²SCAN+rVV10", "starting_structure": "a calculated one from the Alexandria database"}, "values": {"filled_shells": {"Y 4d": {"electrons_per_atom": 2.2, "centre_eV": null, "lower_mark_eV": null, "upper_mark_eV": -0.4}, "Ge 4s": {"electrons_per_atom": 1.3, "centre_eV": -8.75, "lower_mark_eV": -8.8, "upper_mark_eV": -7.7}, "Ge 4p": {"electrons_per_atom": 3.2, "centre_eV": -2.25, "lower_mark_eV": -3.7, "upper_mark_eV": -1.6}, "Te 5s": {"electrons_per_atom": 1.6, "centre_eV": -12.47, "lower_mark_eV": -12.9, "upper_mark_eV": -11.9}, "Te 5p": {"electrons_per_atom": 4.6, "centre_eV": -4.07, "lower_mark_eV": -5.5, "upper_mark_eV": -2.7}, "S 3p": {"electrons_per_atom": 4.6, "centre_eV": -5.52, "lower_mark_eV": -6.2, "upper_mark_eV": -4.4}}, "states_at_the_fermi_level_per_eV_per_atom": 0.41, "mean_states_per_eV_per_atom_in_ranges_from_the_fermi_level": {"−1.5 to 0 eV": 0.25, "−0.3 to 0 eV": 0.32, "0 to 0.3 eV": 0.33, "0 to 1.5 eV": 0.54}, "shares_at_the_fermi_level_percent": {"Y 4d": 83, "Te 5p": 6, "S 3p": 2, "Ge 4p": 2, "the rest": 7}, "states_at_the_fermi_level_per_eV_per_atom_of_its_element": {"Y 4d": 0.67, "Ge 4s": 0.008, "Ge 4p": 0.11, "Te 5s": 0.006, "Te 5p": 0.097, "S 3p": 0.049}}, "ground_state": {"method": "r²SCAN+rVV10", "program": "our DFT code", "energy_above_hull_meV_per_atom": 24, "magnetic_order": "none"}, "notes_on_the_results": {"notes": ["Part of Y 4d lies far down, among the s bands, which pull its lower mark down to −9.5 eV, and can pull its centre too, which comes out at −3.40 eV, so neither is given as a value.", "Within 1.5 eV of the Fermi level the density of states, per eV and atom and averaged over about 0.1 eV, is highest (0.88) at the upper end of that range. Within 1.5 eV of the Fermi level it is lowest (0.046) at the lower end of that range."]}, "run_times": {"this_property": ["Our DFT code, r²SCAN+rVV10 single point with density of states (16 atoms, 6×6×6 k-mesh, 10×10×10 k-mesh for the density of states): 62 s on 16 vCPUs (Intel Xeon)."]}}